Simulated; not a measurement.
{"formula": "Ba2EuSbO6", "space_group": "Fm-3m", "property": "relaxed structure and ground state", "method": {"name": "PBE+D3", "program": "dft", "in_general": "The crystal is relaxed with density functional theory in a plane-wave PAW code, using PBE+D3, with spin. That is PBE, a GGA functional, with the D3(BJ) correction for dispersion forces. DFT starts from a learned potential's guess (PET-MAD or PET-OMat) where that lies near the starting structure, and from the starting structure too where the guess goes far. A few collinear magnetic orders are tried wherever a moment survives, and the relaxation keeps the starting symmetry unless such an order lowers it. All this is at 0 K, for perfectly ordered crystals, without zero-point energy, spin–orbit coupling or a Hubbard U.", "caveats": ["The ground state's runs didn't search the filling of the open d or f shell, so a state of lower energy, perhaps with a gap, may have been missed."]}, "notes": ["Eu's 4f electrons are in the valence. Functionals often place such levels poorly, and we haven't tested PBE+D3 on them."], "caution": "Some of these results are doubtful; see the notes after them.", "values": {"volume_Å3_per_atom": 15.54, "density_g_per_cm3": 6.89, "formation_energy_eV_per_atom": -2.574, "band_gap_eV": 0.0, "magnetic_order": "ferromagnetic", "net_spin_moment_μB_per_formula_unit": 6.0, "largest_atomic_spin_moment_μB": 5.92}, "structure": {"cell": {"a": 8.534}, "sites": [["Ba", "8c", 0.25, 0.25, 0.25], ["Eu", "4a", 0, 0, 0], ["Sb", "4b", 0.5, 0.5, 0.5], ["O", "24e", 0.265, 0, 0]], "relaxed_in": "PBE+D3", "starting_structure": "a measured one from the Crystallography Open Database", "before_relaxation": {"space_group": "Fm-3m", "cell": {"a": 8.489}, "sites": [["Ba", "8c", 0.25, 0.25, 0.25], ["Eu", "4a", 0, 0, 0], ["Sb", "4b", 0.5, 0.5, 0.5], ["O", "24e", 0.265, 0, 0]]}}, "measured": ["Measured at an unlisted temperature: a = 8.489 Å (Zeitschrift für anorganische und allgemeine Chemie 510, 194, 1984; COD 1535913). The relaxed volume is 1.6% larger. In the measured cell, the relaxed fractional coordinates put every atom within 0.01 Å of its measured place."], "notes_on_the_results": {"notes": ["Relaxed Ba₂EuSbO₆: space group Fm-3m, 10 atoms in the primitive cell, 15.54 Å³ per atom, 6.89 g/cm³", "Neighbours: Ba has 12 O at 3.02 Å [BaO₁₂ cuboctahedron]. Eu has 6 O at 2.26 Å [EuO₆ octahedron]. Sb has 6 O at 2.01 Å [SbO₆ octahedron]. O has 1 Sb at 2.01 Å, 1 Eu at 2.26 Å and 4 Ba at 3.02 Å. The shortest Ba–Eu distance is 3.70 Å and Ba–Sb 3.70 Å.", "Formation energy: −2.574 eV per atom, from bcc Ba (space group Im-3m), bcc Eu (space group Im-3m, antiferromagnetic in PBE+D3), rhombohedral Sb (space group R-3m) and O₂ molecules.", "A moment of about 6 μB marks Eu as trivalent, or nearly so. The real trivalent ion has no moment in its ground state, since its orbital moment, which is left out here, cancels its spin. PBE+D3 also puts its one empty majority-spin 4f level at or just above the Fermi level, which closes any real gap or makes it far too narrow.", "Magnetism: ferromagnetic, with a net moment of 6.00 μB per formula unit (μ₀M = 0.450 T). The moments within atomic spheres, whose radii are about 0.4 of each atom's shortest bond and so grow with it, are Eu 5.92 μB.", "This is the lowest state found from eight collinear starts. On the structure relaxed from parallel spins, rougher runs with fewer k-points give the states these energies in meV per Eu, by the share of Eu–Eu pairs that are opposed: parallel, 0; 1/4 at 6.03 Å, +12.0; half at 6.03 Å, +17.2; 2/3 at 6.03 Å, +52. With each relaxed and with the full k-points, the best other state of short period lies 15.6 meV per Eu higher. An order that turns over less often, as with two layers up and two down, or unevenly, as with one spin in four, lies closer to parallel spins, at +11.3 meV per Eu with the full k-points, but isn't counted as the best other state.", "Band gap (PBE+D3): none, so it is a metal. The density of states at the Fermi level, averaged over about 0.1 eV, is 0.77 per eV per atom. Its spin polarisation is 100%, in favour of the majority spin. It is a half-metal: the minority spin has a gap of 4.01 eV, with the Fermi level 1.01 eV above the gap's lower edge."], "on_the_method": {"caveats": ["A moment of about 6 μB marks Eu as trivalent, or nearly so. The real trivalent ion has no moment in its ground state, since its orbital moment, which is left out here, cancels its spin. PBE+D3 also puts its one empty majority-spin 4f level at or just above the Fermi level, which closes any real gap or makes it far too narrow."]}}, "run_times": {"this_calculation": ["PBE+D3 single point, 9 runs (10 atoms, spin-polarised): from 4 s (4×4×4 k-mesh) to 9 s (8×8×8 k-mesh) on 4 vCPUs (AMD EPYC), summing to 48 s.", "PBE+D3 relaxation (10 atoms, 6×6×6 k-mesh, spin-polarised, 5 steps): 8 s on 4 vCPUs (AMD EPYC).", "PBE+D3 single point, 3 runs (spin-polarised, light settings): from 4 s (10 atoms, 4×4×4 k-mesh) to 31 s (20 atoms, 64 k-points) on 4 vCPUs (AMD EPYC), summing to 53 s.", "PBE+D3 single point, 3 runs (spin-polarised): from 18 s (40 atoms, 64 k-points, light settings) to 51 s (40 atoms, 128 k-points) on 16 vCPUs (AMD EPYC), summing to 87 s.", "PBE+D3 relaxation, 2 runs (spin-polarised, 4 steps): 21 s (20 atoms, 108 k-points) and 2.9 min (40 atoms, 100 k-points) on 16 vCPUs (AMD EPYC).", "PBE+D3 single point with band energies, 2 runs (10 atoms, 8×8×8 k-mesh, spin-polarised): 6 s (bands at 2 k-points) and 10 s (bands at 68 k-points) on 4 vCPUs (AMD EPYC).", "s-dftd3, D3 dispersion energies at several volumes (10 atoms): 1 s on 4 vCPUs (AMD EPYC).", "Together these used 84 vCPU-minutes."]}}